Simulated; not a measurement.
{"formula": "In4GaSn", "space_group": "P4/mmm", "property": "orbital make-up of the electronic states", "method": {"name": "r²SCAN, with Löwdin's projections of the states", "program": "our DFT code", "known_error": "In our tests on 61 crystals, our DFT code and VASP agreed within 0.05 eV on a centre and 1 point on a share nine times in ten, but another choice of orbitals often changes a share by 10 to 60% of itself, and typically moves a centre by 0.1 eV, or by 0.3 for an early metal's d and 0.7 for a metal's p."}, "notes": ["Our DFT code projects the states on free atoms' orbitals, made orthogonal by Löwdin's method, and our own script averages over energy, so counts and shares are approximate.", "A shell's centre is the mean energy of the middle 80% of its filled states, over all its element's atoms, and its marks are the means around their 10% and 90% points. Its count includes its share of the bonds, so a formally empty shell has one too.", "Energies are from the Fermi level, and states are counted down to −17 eV. A shell may have gaps between its marks, so its centre is a mean and needn't be a level. Weight in a distant band can pull a mark far out, and the centre too.", "Densities of states are of both spins, and are converged to about 5%, except beside narrow peaks and in dips. Those at the Fermi level are averaged over about 0.1 eV, so beside a steep edge they take in its tail.", "The rest of the states lies in shells that aren't named, such as most elements' outer s, or in no orbital, as between the atoms.", "These states are calculated without spin–orbit coupling, which would split In 5p and Sn 5p.", "The remaining notes are on the crystal's structure and ground state.", "r²SCAN puts grey tin, the reference for Sn, about 0.1 eV per atom too far below white tin, the metal (against the real difference in Mehl et al., arXiv:2010.07168). So a metal's formation energy can be about 0.1 eV too high for each Sn atom, as our fit to measured intermetallics also finds, with a wide scatter. That changes its energy above the hull only where elemental Sn is a competing phase."], "values": {"filled_shells": {"In 5s": {"electrons_per_atom": 1.3, "centre_eV": -4.54, "lower_mark_eV": -8.6, "upper_mark_eV": -1.0}, "In 5p": {"electrons_per_atom": 1.7, "centre_eV": -3.86, "lower_mark_eV": -8.5, "upper_mark_eV": -0.6}, "Ga 4s": {"electrons_per_atom": 1.4, "centre_eV": -5.03, "lower_mark_eV": -8.7, "upper_mark_eV": -1.2}, "Ga 4p": {"electrons_per_atom": 1.7, "centre_eV": -3.44, "lower_mark_eV": -7.8, "upper_mark_eV": -0.5}, "Sn 5s": {"electrons_per_atom": 1.6, "centre_eV": -6.46, "lower_mark_eV": -9.6, "upper_mark_eV": -2.0}, "Sn 5p": {"electrons_per_atom": 2.3, "centre_eV": -3.03, "lower_mark_eV": -7.3, "upper_mark_eV": -0.5}}, "states_at_the_fermi_level_per_eV_per_atom": 0.44, "mean_states_per_eV_per_atom_in_ranges_from_the_fermi_level": {"−1.5 to 0 eV": 0.45, "−0.3 to 0 eV": 0.46, "0 to 0.3 eV": 0.46, "0 to 1.5 eV": 0.48}, "shares_at_the_fermi_level_percent": {"In 5p": 44, "In 5s": 17, "Sn 5p": 17, "Ga 4p": 12, "Ga 4s": 4, "Sn 5s": 3, "the rest": 2}, "states_at_the_fermi_level_per_eV_per_atom_of_its_element": {"In 5s": 0.11, "In 5p": 0.29, "Ga 4s": 0.11, "Ga 4p": 0.33, "Sn 5s": 0.07, "Sn 5p": 0.46}}, "structure": {"cell": {"a": 3.96, "c": 9.655}, "sites": [["In", "2g", 0, 0, 0.3265], ["In", "2h", 0.5, 0.5, 0.1569], ["Ga", "1a", 0, 0, 0], ["Sn", "1d", 0.5, 0.5, 0.5]], "relaxed_in": "r²SCAN", "starting_structure": "a calculated one from the Alexandria database"}, "ground_state": {"method": "r²SCAN", "program": "our DFT code", "energy_above_hull_meV_per_atom": 105, "magnetic_order": "none"}, "notes_on_the_results": {"notes": ["Within 1.5 eV of the Fermi level the density of states, per eV and atom and averaged over about 0.1 eV, is highest (0.50) at +0.40 eV. Within 1.5 eV of the Fermi level it is lowest (0.41) at −1.45 eV."]}, "run_times": {"this_property": ["Our DFT code, r²SCAN single point with density of states (6 atoms, 324 k-points, 2,023-point k-mesh for the density of states): 48 s on 4 vCPUs (Intel Xeon)."]}}